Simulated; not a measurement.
{"formula": "Hg", "space_group": "Cmmm", "property": "orbital make-up of the electronic states", "method": {"name": "r²SCAN, with Löwdin's projections of the states", "program": "our DFT code", "known_error": "In our tests on 61 crystals, our DFT code and VASP agreed within 0.05 eV on a centre and 1 point on a share nine times in ten, but another choice of orbitals often changes a share by 10 to 60% of itself, and typically moves a centre by 0.1 eV, or by 0.3 for an early metal's d and 0.7 for a metal's p."}, "notes": ["Our DFT code projects the states on free atoms' orbitals, made orthogonal by Löwdin's method, and our own script averages over energy, so counts and shares are approximate.", "A shell's centre is the mean energy of the middle 80% of its filled states, over all its element's atoms, and its marks are the means around their 10% and 90% points. Its count includes its share of the bonds, so a formally empty shell has one too.", "Energies are from the Fermi level, and states are counted down to −17 eV. A shell may have gaps between its marks, so its centre is a mean and needn't be a level. Weight in a distant band can pull a mark far out, and the centre too.", "Densities of states are of both spins, and are converged to about 5%, except beside narrow peaks and in dips. Those at the Fermi level are averaged over about 0.1 eV, so beside a steep edge they take in its tail.", "These states are calculated without spin–orbit coupling, which would split Hg 5d."], "caution": "Some of these results are doubtful; see the notes after them.", "values": {"filled_shells": {"Hg 5d": {"electrons_per_atom": 10.0, "centre_eV": -7.16, "lower_mark_eV": -8.0, "upper_mark_eV": -6.3}}, "states_at_the_fermi_level_per_eV_per_atom": 0.27, "mean_states_per_eV_per_atom_in_ranges_from_the_fermi_level": {"−1.5 to 0 eV": 0.25, "−0.3 to 0 eV": 0.27, "0 to 0.3 eV": 0.28, "0 to 1.5 eV": 0.33}, "shares_at_the_fermi_level_percent": {"Hg 5d": 2, "the rest": 98}, "states_at_the_fermi_level_per_eV_per_atom_of_its_element": {"Hg 5d": 0.005}}, "structure": {"cell": {"a": 3.214, "b": 5.521, "c": 2.971}, "sites": [["Hg", "2a", 0, 0, 0]], "relaxed_in": "r²SCAN", "starting_structure": "a calculated one from the Materials Project"}, "ground_state": {"method": "r²SCAN", "program": "our DFT code", "energy_above_hull_meV_per_atom": 0, "magnetic_order": "none"}, "notes_on_the_results": {"notes": ["Within 1.5 eV of the Fermi level the density of states, per eV and atom and averaged over about 0.1 eV, is highest (0.38) at +1.20 eV. Within 1.5 eV of the Fermi level it is lowest (0.23) at −1.25 eV.", "The rest of the states lies in shells that aren't named, such as most elements' outer s, or in no orbital, as between the atoms. At the Fermi level it is so large that the named shells are a poor description. Most metals' empty p shells aren't projected on, so their neighbours' counts and shares take in part of that weight.", "The remaining notes are on the crystal's structure and ground state.", "The crystal's structure is within 0.1 Å of space group P6/mmm.", "The crystal's relaxation began in space group P2_1/c with 6 atoms in the primitive cell, and ended within 0.03 Å of the higher symmetry of space group Cmmm.", "The crystal's relaxation began from a learned potential's guess, far from the starting structure, from which it couldn't be completed."]}, "run_times": {"this_property": ["Our DFT code, r²SCAN single point with density of states (1 atom, 2,028 k-points, 12,672-point k-mesh for the density of states): 21 s on 4 vCPUs (AMD EPYC)."]}}